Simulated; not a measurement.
{"formula": "K4PuO5", "space_group": "P-1", "property": "refractive index and optical absorption", "method": {"name": "r²SCAN by independent particles, moved to HSE06's gap, without excitons, local fields, phonons or spin–orbit coupling", "program": "dft", "known_error": "We have no test on magnets, and in our tests on 54 other crystals with direct gaps over 1.2 eV, it missed the refractive index measured below the gap by 3% on average."}, "notes": ["Spin–orbit coupling, which is left out, splits a partly filled f shell, and may change the gap and this spectrum markedly.", "The onsets share the error of HSE06's gap. We have no test on such magnets, and in our tests on four magnetic dioxides of actinides HSE06 missed the measured gap by 0.3 eV on average.", "Coordinates of k are in the reciprocal axes of the conventional cell.", "The remaining notes are on the crystal's structure and ground state.", "A partly filled 5f shell has several states in r²SCAN, and a calculation can end in one that is up to 0.1 eV per atom above the lowest, with another gap and another ranking of the magnetic orders.", "r²SCAN puts the filled 5f levels of plutonium too high and the empty ones too low, so the real gap may be much wider than r²SCAN's, as it was by 1.5 to 2 eV in our tests of three dioxides.", "r²SCAN can choose the wrong magnetic order, or give one to a crystal that really has none."], "caution": "Some of these results are doubtful; see the notes after them.", "structure": {"cell": {"a": 6.434, "b": 6.437, "c": 9.648, "alpha": 108.96, "beta": 101.46, "gamma": 102.01}, "sites": [["K", "1a", 0, 0, 0], ["K", "1f", 0.5, 0, 0.5], ["K", "2i", 0.0039, 0.3924, 0.8016], ["K", "2i", 0.0191, 0.7969, 0.5952], ["K", "2i", 0.4994, 0.7996, 0.0953], ["Pu", "2i", 0.4933, 0.4061, 0.3054], ["O", "2i", 0.2866, 0.4065, 0.109], ["O", "2i", 0.2947, 0.0998, 0.2662], ["O", "2i", 0.3036, 0.7435, 0.8064], ["O", "2i", 0.3045, 0.2897, 0.6576], ["O", "2i", 0.314, 0.57, 0.4611]], "relaxed_in": "r²SCAN", "starting_structure": "a guess, made by putting other elements into another crystal's structure, and relaxing or resizing it with learned potentials"}, "values": {"refractive_index_at_long_wavelengths": 1.88, "electronic_permittivity": 3.54, "refractive_index_at_589_nm": 2.05, "refractive_index_at_589_nm_by_polarisation": {"at 28° from a": 1.84, "at 36° from b": 1.92, "at 19° from c": 2.36}, "birefringence_at_long_wavelengths": 0.203, "birefringence_at_589_nm": 0.52, "abbe_number": null, "onset_of_direct_absorption_at_1_per_μm_eV": 2.37, "onset_above_band_gap_eV": 0.03, "onset_of_direct_absorption_at_10_per_μm_eV": 2.4, "direct_absorption_at_589_nm_per_μm": 0, "efficiency_of_an_ideal_solar_cell_0.5_μm_thick_by_direct_absorption_percent": 10.8}, "ground_state": {"method": "r²SCAN", "program": "dft", "energy_above_hull_meV_per_atom": 6, "magnetic_order": "ferromagnetic", "kind_of_order_is_decided_in_this_method": false}, "notes_on_the_results": {"notes": ["Every transition is moved up by 1.57 eV, which makes the least direct gap 2.37 eV, as in HSE06. The band gap in HSE06 is 2.34 eV, and without phonons nothing is absorbed between the two.", "The transition across r²SCAN's least direct gap, at the zone-boundary point k = (0.5, 0, −0.5), is weak: its Kane energy 2|p|²/m is 0.06 eV, as a mean over polarisations. No transition at that point up to 3.0 eV higher has a mean Kane energy of 1 eV. But absorption is strong just above that gap, so the transition across the least direct gap doesn't describe the edge.", "Some polarisation reaches 1 per μm at 2.37 eV, but from 3.02 to 3.29 eV none does, and only at 3.54 eV do they all. The first polarisation lies at 18° from c and the last at 24° from b, 85° apart. In between, the strongest absorption falls back to 0.00 per μm, at 3.15 eV.", "Up to 9 eV, the mean ε₂, smoothed by 0.1 eV, has 8 peaks, of which the lowest in energy and the most prominent are 2.0 at 2.5 eV, 1.7 at 4.7 eV, 3.7 at 7.7 eV and 2.3 at 8.8 eV.", "The mean index doesn't rise from 656 nm to 486, where it is 1.99 and 1.67, so it has no Abbe number.", "Sunlight (AM1.5G) offers 8.4 mA/cm² above the band gap of 2.34 eV, of which a film 500 nm thick on a mirror, with no reflection at its front, absorbs 5.8. With only the radiative loss of a perfect absorber with that gap, a film's efficiency would be 10.8%. That is as uncertain as the absorption near the edge.", "The shift exceeds the gap that it corrects, so the strength of the absorption near the edge is uncertain. Where that absorption is strong, the index is uncertain too, even at long wavelengths. In a magnet one shift for all transitions is crude, and those within an ion's own shell, which colour many such crystals, are missing. With Pu, spin–orbit coupling could lower the edge by anything from almost nothing to about 1.2 eV, and no value from this spectrum is corrected for that. If p, d or f levels of Pu form a band edge, spin–orbit coupling mixes them, which can brighten a weak or forbidden transition, though not one that parity forbids, and can shrink the spread between polarisations. r²SCAN misplaces the f levels of Pu, so the transitions from or to them are unreliable.", "A weaker band lies below the main absorption, and the onset at 1 per μm may be either's.", "The remaining notes are on the crystal's structure and ground state.", "The ground state's moments on plutonium are the spins alone, without the orbital moments that spin–orbit coupling brings. The real moments on plutonium, and their order, may be quite different, or they may vanish.", "The magnetic order is undecided, since the lowest states are too close to rank with confidence."]}, "run_times": {"this_property": ["HSE06 single point with band energies, 2 runs (20 atoms, 24 k-points, bands at 6 k-points, spin-polarised): 8.9 to 13 min each on 16 vCPUs (Intel Xeon).", "PBEsol+U single point, 2 runs (20 atoms, 12 k-points, spin-polarised): 27 to 52 s each on 4 vCPUs (Intel Xeon).", "PBEsol+U search for the lowest filling of the orbitals (20 atoms, 12 k-points, spin-polarised, light settings): 2.5 min on 4 vCPUs (Intel Xeon).", "r²SCAN single point with independent-particle optics, 2 runs (20 atoms, 128 k-points, spin-polarised): 3.0 min (1 k-point for the optics, 52 empty bands) and 25 min (95 empty bands, k·p interpolation between the k-points) on 16 vCPUs (Intel Xeon).", "Together these used 13 vCPU-hours."]}}